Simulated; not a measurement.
{"formula": "Y2NiZn", "space_group": "Amm2", "property": "electric field gradients and quadrupole couplings", "method": {"name": "r²SCAN", "program": "our DFT code", "known_error": "In our tests on 74 crystals, 83 quadrupole couplings of various elements lay typically 10% from the measured ones, and within 25% four times in five, though small ones can be far off."}, "notes": ["The gradients are for atoms at rest. Vzz is the tensor's principal value of largest size. A coupling is the size of eQVzz/h, for the isotope's tabulated quadrupole moment Q (Stone, IAEA, INDC(NDS)-0833, 2021). A site's number counts its element's sites in the structure's order.", "The gradient at Ni is less sure than the known error says. In our repeats of gradients over 0.3 × 10²¹ V/m² that passed our other checks, our DFT code's and VASP's sizes differed by over a quarter at 17 of 48 sites of Ni and 12 of 44 of Ir, against 4% of all others."], "caution": "Some of these results are doubtful; see the notes after them.", "values": {"sites": {"Y1": {"Vzz_1e21_V_per_m2": 1.93, "asymmetry": 0.06}, "Y2": {"Vzz_1e21_V_per_m2": 1.8, "asymmetry": 0.48}, "Ni": {"Vzz_1e21_V_per_m2": -3.78, "asymmetry": 0.54, "isotope": "61Ni", "quadrupole_coupling_size_MHz": 14.8, "highest_NQR_line_MHz": 7.76}, "Zn": {"Vzz_1e21_V_per_m2": 4.89, "asymmetry": 0.94, "Vzz_axis": "along b", "isotope": "67Zn", "quadrupole_coupling_size_MHz": 14.4, "highest_NQR_line_MHz": 3.85}}}, "structure": {"cell": {"a": 4.385, "b": 3.765, "c": 10.542}, "sites": [["Y", "2a", 0, 0, 0], ["Y", "2b", 0.5, 0, 0.2782], ["Ni", "2a", 0, 0, 0.701], ["Zn", "2b", 0.5, 0, 0.5683]], "relaxed_in": "r²SCAN", "starting_structure": "a calculated one from the Alexandria database"}, "ground_state": {"method": "r²SCAN", "program": "our DFT code", "energy_above_hull_meV_per_atom": 38, "magnetic_order": "none"}, "notes_on_the_results": {"notes": ["At Y1, Y2 and Ni, a coarser mesh of k-points may change the gradient by up to a quarter, or by 0.04 × 10²¹ V/m² where it is small.", "Where the asymmetry is near 1, Vzz's sign and axis say little.", "The remaining notes are on the crystal's structure and ground state.", "Another structure of this formula, one from Alexandria in space group P2_1/m, lies 9 meV per atom below the crystal."]}, "run_times": {"this_property": ["Our DFT code, r²SCAN single point with electric field gradients, 2 runs (4 atoms): 11 s (4,680 k-points) and 74 s (11,616 k-points) on 16 vCPUs."]}}